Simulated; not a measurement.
{"fragment": "RuCp(CO)", "formula": "RuC6H5O", "abbreviations": {"Cp": "cyclopentadienyl, C5H5"}, "face": "Ru(10-15)", "about": "Part of a network of reactions for the thermal atomic layer deposition of Ru on itself. The slab was cut from the crystal at rev-vdW-DF2's lattice (a = 2.711, c = 4.276 Å), and is 7.2 Å thick, with its lowest 50% of atoms held. It has narrow (0001) terraces, between steps of both close-packed sorts. In rev-vdW-DF2's tests of this slab with Cl, CO and an adatom, a finer k-mesh than the energies' moved an energy of adsorption by up to 0.01 eV (0.6%), a wider cell (where the site was the same) by 0.01 eV (0.6%), and more held layers by 0.13 eV (7.0%), where the percentages are of those energies' mean size.", "method": "Plane-wave PAW DFT. rev-vdW-DF2 made the structures and vibrations, from starts that learned potentials proposed, and r²SCAN+rVV10, optB88-vdW and RPBE are single points on those structures. optB88-vdW is close kin to rev-vdW-DF2, so their agreement shows little, and RPBE has no dispersion, so it binds large fragments too weakly. A star marks what is adsorbed. Each fragment is alone in its cell on a clean face, where a film that grows is crowded and rough. Energies are electronic, with no zero-point energy unless they say so. The slab is Ru80, with its lowest 40 atoms held, in a cell of 1.35 nm² by 25 Å, with a dipole correction. Its k-mesh is 2×2 shifted for structures and 3×3 for energies, which are extrapolated from a Gaussian smearing of 0.2 eV. Each energy had a search for lower electronic states. rev-vdW-DF2's also tested for a magnet, and the other methods have spin only where it found one. Free molecules and solids were relaxed in rev-vdW-DF2 too, in cells and meshes of their own, and each method has one cutoff for them and the slab. Atoms count as bonded within 1.22 times the sum of their covalent radii plus 0.1 Å, and hollows of different stacking aren't told apart. Wavenumbers are with the slab held still, so by the reduced mass the stretch of a bond to one of its atoms is too low, by up to about half where that atom is much the lighter.", "search": "The learned potential PET-MAD relaxed 112 starts, which were made by docking it at random sites. It then tried 96 changes to the lowest. Another learned potential relaxed 144 more starts. DFT relaxed 5 of the proposed structures.", "known_errors": ["Against 9 binding energies of H, O and small molecules on Ru, Rh and Ir, derived from measurements, the mean absolute error was 0.33 eV (29% of the mean size) in rev-vdW-DF2, 0.49 (43%) in r²SCAN+rVV10, 0.33 (29%) in optB88-vdW and 0.29 (25%) in RPBE. In rev-vdW-DF2, all of them were too strong. RPBE's error is mostly that of NH₃ and two alkanes, which it binds too weakly or not at all. In rev-vdW-DF2, 7 differences between them of over 0.2 eV (0.61 on average) were 25% off, and 100% had the right sign. So rev-vdW-DF2 missed our pass mark (0.2 eV and 25%, with differences under 50% off and 85% right in sign). Trends between faces are barely tested. No measured case had a halogen, a precursor or a large ligand, or was on Mo or a compound.", "In all 26 whole reactions that were checked against tabulated enthalpies (of metal halides, carbonyls and RuO₄), all four methods put the way from the gaseous precursor to the film too far uphill, by a mean 1.6 to 1.9 eV a molecule (47% to 57% of the mean size). Their spread doesn't show this error, and how it's shared among the steps is unknown.", "A random 75 early fragments were searched again, about three times as hard and from another seed. In rev-vdW-DF2 that found a state over 0.1 eV lower (3% of a mean formation energy) in 6 of them, by at most 0.8 eV. The larger ones among them had had about 50 to 65 starts on PET-MAD, where later ones have 112."], "first_starts_that_became_something_else_on_PET-MAD": {"Ru(Cp)* + CO*": 5, "RuH(cyclo[CCHCHCHCH])(CO)*": 3, "Ru(CO)* + (Cp)*": 1, "Ru(cyclo[CCHCHCHCH])(CO)* + H*": 1}, "formation_energy_eV": {"reaction": "Ru(solid) + 6 CH4(g) + H2O(g) → RuCp(CO)* + 10.5 H2(g)", "rev-vdW-DF2": 4.2, "r²SCAN+rVV10": 4.76, "optB88-vdW": 4.2, "RPBE": 6.35, "range": "2.15 eV, 44% of their mean size (0.56 eV without RPBE)", "signs": "agree"}, "in_rev-vdW-DF2": {"bonded": "Ru to 5 Ru; C to 1 Ru (×5)", "bonds_to_the_slab_Å": {"Ru1–Ru(s)": [2.51, 2.52, 2.58, 2.66, 2.66], "C2–Ru(s)": [2.37], "C6–Ru(s)": [2.34], "C8–Ru(s)": [2.24], "C10–Ru(s)": [2.23], "C12–Ru(s)": [2.06]}, "own_bonds_Å": {"Ru1–C4": 2.14, "C2–C4": 1.46, "C4–C6": 1.46, "C6–C8": 1.44, "C2–C10": 1.44, "C8–C10": 1.48, "Ru1–C12": 2.03, "C12–O13": 1.19}, "bader_charge_e": -0.46, "bader_charges_e": {"Ru1": 0.28, "C2": -0.12, "C4": -0.13, "C6": -0.12, "C8": -0.12, "C10": -0.12, "C12": 0.68, "O13": -1.12}, "work_function_eV": {"clean": 4.87, "with_it": 4.6}, "d_band_centre_of_the_bonded_atoms_when_clean_eV": -1.45, "largest_move_of_a_slab_atom_Å": 0.13, "wavenumbers_cm-1": "44 80 103 109 153 177 188 210 283 286 378 390 392 410 579 618 744 751 763 770 783 862 872 930 948 994 1026 1030 1226 1278 1281 1343 1355 1734 3085 3090 3099 3110 3115", "poses_and_their_eV_above_it_on_the_structures_mesh": [["Ru to 5 Ru; C to 1 Ru (×5)", 0.0], ["Ru to 5 Ru; C to 2 Ru; O to 1 Ru", 0.58], ["Ru to 5 Ru; C to 1 Ru; C to 3 Ru; O to 1 Ru", 0.67]], "structure_Å": "Ru1 0.00 0.00 0.56; C2 1.83 -0.97 2.23; H3 1.65 -1.99 2.57; C4 0.90 0.13 2.49; H5 0.10 0.07 3.23; C6 1.64 1.36 2.23; H7 1.31 2.34 2.57; C8 3.00 1.04 1.88; H9 3.85 1.70 2.05; C10 3.12 -0.44 1.89; H11 4.06 -0.95 2.08; C12 -1.85 -0.21 1.38; O13 -2.38 -0.27 2.44; Ru(s) 0.10 -1.43 -1.51; Ru(s) -0.20 1.41 -1.51; Ru(s) -2.27 -0.25 -0.63; Ru(s) 2.33 -1.11 -0.08; Ru(s) 2.04 1.58 -0.07"}, "notes_on_the_results": {"doubts": ["It has a ring that lies on the slab, and holds its Ru by only one carbon, so it's well on the way to splitting."]}, "run_times": ["a search for a fragment's poses with the learned potential PET-MAD (93 atoms): 1,435 s on 16 vCPUs (Intel Xeon).", "relaxations with a learned potential, and not DFT (93 atoms): 36 s on one shared H100.", "rev-vdW-DF2 relaxation of a slab, 6 runs (80 to 93 atoms): 45 to 586 s each on 16 vCPUs (AMD EPYC, Intel Xeon).", "rev-vdW-DF2 single point on a slab, with a search for lower electronic states, 3 runs (80 to 93 atoms): 31 to 515 s each on 16 vCPUs (AMD EPYC).", "r²SCAN+rVV10 single point on a slab, with a search for lower electronic states, 2 runs (80 to 93 atoms): 170 to 322 s each on 16 vCPUs (AMD EPYC).", "optB88-vdW single point on a slab, with a search for lower electronic states, 2 runs (80 to 93 atoms): 45 to 142 s each on 16 vCPUs (AMD EPYC, Intel Xeon).", "RPBE single point on a slab, with a search for lower electronic states, 2 runs (80 to 93 atoms): 39 to 67 s each on 16 vCPUs (AMD EPYC).", "rev-vdW-DF2 force constants of an adsorbate by finite differences in the DFT code, 3 runs (93 atoms): 642 to 1,012 s each on 16 vCPUs (AMD EPYC)."]}